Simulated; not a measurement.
{"material": "amorphous GeO₂", "defect": "Nb in place of Ge", "method": "These results are calculated by density functional theory, in the hybrid HSE06 unless a key names another functional. The film is modelled by 6 periodic cells, with no surface, which were chosen from 11 for a low energy and a wide gap. First the learned potential PET-MAD-S 1.6 quenched them from the melt at about 60 K/ps, with springs to keep hot anions from pairing. r²SCAN then aged each by keeping whichever of over 100 local disturbances lowered it, and r²SCAN+rVV10 relaxed it to zero stress. Plain r²SCAN then relaxed its atoms once more. Each site is a random Ge atom of a cell. The film only relaxes about the defect, and isn't melted or annealed with it, so an impurity that was there during growth may be bonded otherwise. Our plane-wave PAW DFT code relaxed each charge at fixed volume and spin, first in r²SCAN (500 eV) from distorted starts and from the neighbouring charges' structures, and then in HSE06 (450 eV) from the best of those, at the k-point (¼, ¼, ¼), with Γ too for the band edges. Spin–orbit coupling and zero-point motion are left out. Charged cells have Kumagai and Oba's correction, and vertical levels that of Gake et al., both in our own code, with the film's dielectric constants from perturbation theory in r²SCAN, at Γ in one to three of its cells.", "known_error": "In our tests, mostly on vacancies, H and main-group guests in oxides and nitrides, a site's thermodynamic level in HSE06 moved by 0.05 eV in VASP at the same structures (root mean square), by 0.2 in a cell four times as large, and by 0.2 with 60% more starts, which moved a mean of six sites by 0.1. Most hardly moved, and a few by 1 eV or more. Those starts moved HSE06's vertical levels by 0.4 eV, and formation energies in both HSE06 and r²SCAN by 0.2, apart from two sites in Si₃N₄. Where we compared them, HSE06's gaps of such cells lay from about 1.5 eV under measured ones (SiO₂ and AlN) to about 1 over (Nb₂O₅), so whether a level near an edge is in a real film's gap isn't settled.", "check_against_measurements": "In HSE06, eleven vertical levels in amorphous oxides were 0.9 eV from measured absorption, photoemission and detrapping energies (root mean square), which misses our bar of 0.6, though an absorption also has the attraction that these leave out. The error in a change was 1.2 eV, against 2.1 for predicting none. HSE06's thermodynamic levels in two silicate glasses failed against redox potentials in melts: under 80% of pairs were in order, and changes were worse than predicting none. A melt compensates each charge and these cells don't, and the errors follow the defect's charge, by about 1 eV for each unit.", "definitions": "A level is the Fermi level at which two relaxed charges are equal in energy, whatever barrier lies between them. A vertical level keeps the atoms of its first charge, and has no attraction between electron and hole. Each method's edges are its own highest filled and lowest empty levels of the same cell with nothing added. They can be tail states, and they and the film's own traps can lie on the miscoordinated atoms that a fast quench leaves. U is the level at which a charge gains an electron less that at which it loses one. It is given only at sites where every carrier is on or beside the defect, and the spin on the Nb changes in both steps with no bond between anions made or broken, so its mean needn't be the difference of the mean levels. A carrier counts as spread if under about half of it lies in a sphere of 15 atoms' volume. So small a cell can't hold a shallow, hydrogen-like state. A state with no unpaired electron is spin-restricted. Each method has its own state of each charge, which is the lowest that it found, except that one with a spread carrier has to be 0.7 eV lower to count, and one with a carrier trapped elsewhere 0.5 eV. Charges that weren't tried can be lower, as the film itself can trap further carriers. A bond is any contact within 0.45 Å of the covalent radii's sum that no third atom bridges at over 80°. Formation energies have the Fermi level at the method's own valence edge, and exchange atoms with bcc Nb and Ge. They leave out what the glass itself gained, where undoing the defect shows a gain. If the Nb held all the change, its formal valence would be the charge plus 4. An atom's spin or share is that in its Voronoi cell.", "charges_tried": ["+1", "0", "−1"], "site": "1 of 6", "place_angstrom": [1.44, 3.83, 12.11], "bonds_of_the_Ge_that_was_there_in_r2scan": "O at 1.75, O at 1.75, O at 1.75, O at 1.75 Å", "the_host_cells_atoms_by_number_of_bonds_in_r2scan": {"Ge": {"4": 36}, "O": {"2": 72}}, "structure_before_relaxing_made_from_the_r2scan_host": {"lattice_angstrom": [[11.444, -0.068, -0.373], [-0.068, 12.42, 0.459], [-0.373, 0.459, 12.699]], "positions_angstrom": {"Ge1": [3.76, 1.46, 8.54], "Ge2": [0.64, 10.19, 10.14], "Ge3": [9.76, 11.11, 5.65], "Ge4": [7.08, 12.01, 9.67], "Ge5": [5.91, 4.74, 8.58], "Ge6": [6.96, 0.12, 1.42], "Ge7": [3.32, 8.8, 7.38], "Ge8": [0.88, 7.41, 3.14], "Ge9": [10.49, 8.45, 7.55], "Ge10": [5.76, 1.45, 11.22], "Ge11": [6.03, 5.96, 5.7], "Ge12": [4.54, 4.21, 11.34], "Ge13": [0.27, 11.69, 3.42], "Ge14": [8.16, 3.76, 5.12], "Ge15": [4.86, 7.42, 12.42], "Ge16": [2.68, 9.98, 2.54], "Ge17": [5.54, 9.24, 9.69], "Ge18": [11.09, 4.19, 6.23], "Ge19": [-0.17, 1.21, 6.78], "Ge20": [9.24, 10.26, 10.93], "Ge21": [9.39, 7.96, 2.38], "Ge22": [6.57, 2.08, 7.36], "Ge23": [7.41, 10.18, 3.67], "Ge24": [11.04, 1.77, 0.88], "Ge25": [1.26, 6.89, 6.11], "Ge26": [7.54, 7.35, 8.1], "Ge27": [8.21, 2.91, 2.11], "Ge28": [0.89, 6.27, 0.23], "Ge29": [9.81, 11.58, 0.73], "Ge30": [2.2, 9.34, 12.5], "Ge31": [4.9, 8.51, 4.62], "Ge32": [7.41, 5.89, 1.35], "Ge33": [0.74, 2.91, 9.08], "Ge34": [9.13, 7.42, 12.09], "Ge35": [1.94, 11.64, 7.79], "O36": [2.0, 11.35, 3.38], "O37": [0.73, 11.54, 9.04], "O38": [10.75, 7.72, 3.42], "O39": [8.85, 8.56, 10.79], "O40": [8.56, 11.0, 12.35], "O41": [9.99, 7.98, 0.74], "O42": [-0.13, 2.69, 5.87], "O43": [2.2, 10.05, 10.9], "O44": [10.34, 1.03, 12.32], "O45": [4.0, 8.82, 8.98], "O46": [7.2, 0.84, 10.44], "O47": [-0.19, 7.68, 6.62], "O48": [9.27, 7.39, 8.2], "O49": [3.12, 3.36, 11.92], "O50": [4.82, 2.18, 7.36], "O51": [8.93, 3.19, 3.67], "O52": [0.53, 3.16, 10.78], "O53": [8.59, 9.48, 2.59], "O54": [8.43, 6.52, 2.62], "O55": [9.79, 12.65, 6.44], "O56": [5.65, 8.4, 11.22], "O57": [6.99, 0.42, 7.7], "O58": [0.75, 5.27, 5.72], "O59": [0.22, 4.37, 8.26], "O60": [11.0, 10.74, 1.7], "O61": [6.97, 1.68, 2.2], "O62": [11.59, 8.7, 8.89], "O63": [5.23, 5.09, 7.0], "O64": [6.9, 4.88, 4.66], "O65": [10.4, 6.26, 11.86], "O66": [4.81, 5.71, 12.12], "O67": [1.22, 12.79, 6.71], "O68": [9.61, 2.77, 1.06], "O69": [6.83, 8.86, 8.59], "O70": [6.88, 6.09, 9.13], "O71": [2.57, 7.23, 7.22], "O72": [4.83, 6.77, 4.71], "O73": [4.55, 9.16, 6.2], "O74": [8.69, -0.15, 1.33], "O75": [0.0, 0.98, 2.76], "O76": [1.9, 7.39, 4.55], "O77": [6.58, 8.83, 4.34], "O78": [4.05, 9.3, 3.34], "O79": [2.1, 10.03, 7.13], "O80": [0.99, 2.8, 0.84], "O81": [7.37, 2.39, 5.86], "O82": [7.71, 6.5, 12.42], "O83": [2.35, 2.47, 8.58], "O84": [0.73, 8.37, 12.38], "O85": [6.99, 3.35, 8.51], "O86": [9.37, 4.56, 6.12], "O87": [4.39, 1.25, 10.16], "O88": [9.79, 9.9, 6.9], "O89": [6.29, 11.24, 2.87], "O90": [8.56, 11.1, 9.56], "O91": [7.15, 7.08, 6.42], "O92": [11.1, 10.93, 4.53], "O93": [5.89, 3.14, 11.66], "O94": [1.48, 8.75, 2.23], "O95": [4.52, 4.48, 9.6], "O96": [3.01, 10.24, 0.84], "O97": [10.94, 10.61, 10.99], "O98": [3.29, 8.02, 12.79], "O99": [8.21, 11.12, 4.89], "O100": [0.92, 6.08, 1.99], "O101": [5.96, 0.07, 0.0], "O102": [3.44, 12.25, 8.41], "O103": [5.73, 10.94, 10.03], "O104": [7.15, 4.21, 1.62], "O105": [1.58, 5.57, 12.19], "O106": [-0.32, 1.65, 8.48], "O107": [6.05, 6.98, 1.27], "Nb108": [1.44, 3.83, 12.11]}}, "gap_in_hse06_ev": 5.41, "gap_in_r2scan_ev": 4.13, "levels": [{"charges": "+1/0", "above_valence_edge_in_hse06_ev": 4.49, "below_conduction_edge_in_hse06_ev": 0.91, "above_valence_edge_in_r2scan_ev": 3.68}, {"charges": "0/−1", "above_valence_edge_in_hse06_ev": 4.03, "below_conduction_edge_in_hse06_ev": 1.38, "above_valence_edge_in_r2scan_ev": 3.01}, {"charges": "+1/−1", "above_valence_edge_in_hse06_ev": 4.26, "below_conduction_edge_in_hse06_ev": 1.15, "above_valence_edge_in_r2scan_ev": 3.34}], "vertical_levels": [{"from_charge": "0", "to_charge": "+1", "above_valence_edge_in_hse06_ev": 2.95, "below_conduction_edge_in_hse06_ev": 2.46}, {"from_charge": "−1", "to_charge": "0", "above_valence_edge_in_hse06_ev": 1.88, "below_conduction_edge_in_hse06_ev": 3.53}], "u_by_charge_in_hse06_ev": {"0": -0.47}, "states_in_hse06": [{"charge": "+1", "unpaired_electrons": 0, "lowest_of_the_charges_tried_at_fermi_levels": "below 4.26 eV", "formation_energy_in_r2scan_ev": -5.64, "correction_included_in_hse06_ev": 0.37, "bonds_of_the_added_Nb": "O at 1.82, O at 1.83, O at 1.84, O at 1.84 Å", "unpaired_electrons_tried_in_either_method": [0], "starts": {"HSE06": 1, "r²SCAN": 7}, "largest_force_ev_per_angstrom": 0.016, "relaxed_positions_of_atoms_that_moved_over_0.15_angstrom": {"Ge12": [4.76, 4.23, 11.35], "Ge24": [10.9, 1.67, 1.01], "Ge28": [0.83, 6.45, 0.34], "Ge33": [0.78, 2.93, 8.93], "O49": [3.28, 3.46, 12.0], "O52": [0.68, 3.28, 10.65], "O75": [-0.1, 0.92, 2.87], "O80": [0.91, 2.65, 0.89], "O93": [6.04, 3.1, 11.67], "O105": [1.5, 5.64, 12.36]}}, {"charge": "0", "unpaired_electrons": 1, "carriers": "on or beside the defect", "formation_energy_in_r2scan_ev": -1.96, "bonds_of_the_added_Nb": "O at 1.89, O at 1.90, O at 1.91, O at 1.91 Å", "atoms_with_most_spin": [{"atom": "Nb108", "spin": 0.77}], "unpaired_electrons_tried_in_either_method": [1], "starts": {"HSE06": 1, "r²SCAN": 10}, "largest_force_ev_per_angstrom": 0.029, "relaxed_positions_of_atoms_that_moved_over_0.15_angstrom": {"Ge6": [6.8, 0.13, 1.42], "Ge8": [0.78, 7.59, 3.37], "Ge12": [4.74, 4.26, 11.29], "Ge15": [5.0, 7.5, 12.32], "Ge24": [10.74, 1.75, 0.94], "Ge25": [1.28, 6.84, 6.26], "Ge27": [7.97, 2.92, 2.11], "Ge28": [0.97, 6.37, 0.52], "Ge29": [9.65, 11.55, 0.75], "O36": [1.93, 11.55, 3.24], "O38": [10.61, 7.82, 3.59], "O44": [10.16, 1.01, 12.36], "O47": [-0.2, 7.52, 6.81], "O49": [3.34, 3.51, 11.97], "O52": [0.8, 2.94, 10.7], "O53": [8.41, 9.44, 2.54], "O56": [5.85, 8.52, 11.21], "O57": [7.15, 0.44, 7.69], "O60": [10.84, 10.76, 1.72], "O61": [6.76, 1.67, 2.22], "O65": [10.56, 6.31, 12.01], "O66": [5.07, 5.81, 11.94], "O68": [9.28, 2.7, 0.98], "O71": [2.57, 7.17, 7.38], "O73": [4.54, 9.08, 6.35], "O74": [8.51, -0.18, 1.33], "O75": [-0.25, 0.97, 2.8], "O76": [1.83, 7.52, 4.76], "O78": [3.92, 9.43, 3.57], "O80": [0.6, 2.86, 0.87], "O82": [7.83, 6.41, 12.51], "O83": [2.37, 2.41, 8.38], "O84": [0.81, 8.47, 12.65], "O93": [6.06, 3.13, 11.58], "O94": [1.32, 8.96, 2.51], "O96": [3.12, 10.16, 0.95], "O98": [3.39, 8.04, 12.54], "O100": [0.86, 6.25, 2.26], "O104": [6.95, 4.26, 1.66], "O105": [1.74, 5.64, 12.73]}}, {"charge": "−1", "unpaired_electrons": 0, "carriers": "on or beside the defect", "lowest_of_the_charges_tried_at_fermi_levels": "above 4.26 eV", "formation_energy_in_r2scan_ev": 1.05, "correction_included_in_hse06_ev": 0.17, "bonds_of_the_added_Nb": "O at 1.70, O at 1.92, O at 1.93, O at 1.95, Ge at 2.90 Å", "unpaired_electrons_tried_in_either_method": [0, 2], "starts": {"HSE06": 1, "r²SCAN": 10}, "largest_force_ev_per_angstrom": 0.018, "relaxed_positions_of_atoms_that_moved_over_0.15_angstrom": {"Ge1": [3.86, 1.41, 8.4], "Ge6": [6.74, 0.15, 1.41], "Ge7": [3.34, 8.71, 7.53], "Ge8": [0.74, 7.57, 3.44], "Ge12": [4.29, 4.3, 11.22], "Ge13": [0.2, 11.8, 3.26], "Ge15": [5.06, 7.42, 12.11], "Ge21": [9.27, 7.96, 2.49], "Ge22": [6.76, 2.09, 7.33], "Ge24": [10.67, 1.81, 0.76], "Ge25": [1.32, 6.75, 6.31], "Ge27": [7.92, 2.92, 2.09], "Ge28": [1.05, 6.21, 0.63], "Ge29": [9.58, 11.58, 0.71], "Ge30": [2.35, 9.23, 12.5], "Ge33": [0.93, 2.78, 9.01], "Ge34": [9.31, 7.34, 12.26], "O36": [1.94, 11.58, 3.11], "O38": [10.56, 7.77, 3.65], "O39": [9.03, 8.45, 10.93], "O40": [8.43, 10.9, 12.38], "O41": [10.03, 7.93, 0.92], "O44": [10.02, 1.03, 12.24], "O47": [-0.18, 7.3, 6.95], "O49": [2.74, 2.54, 13.25], "O50": [5.01, 2.05, 7.27], "O51": [8.85, 3.19, 3.54], "O52": [1.2, 2.94, 10.69], "O54": [8.27, 6.56, 2.68], "O55": [9.85, 12.52, 6.53], "O56": [5.93, 8.61, 11.18], "O57": [7.31, 0.51, 7.75], "O58": [0.93, 5.14, 5.81], "O60": [10.84, 10.82, 1.64], "O61": [6.72, 1.67, 2.23], "O65": [10.64, 6.24, 12.08], "O66": [5.22, 5.82, 11.52], "O68": [9.17, 2.69, 0.91], "O69": [6.79, 8.91, 8.43], "O71": [2.62, 7.12, 7.41], "O73": [4.6, 9.0, 6.38], "O74": [8.45, -0.19, 1.33], "O75": [-0.2, 1.06, 2.61], "O76": [1.79, 7.51, 4.82], "O77": [6.52, 8.97, 4.43], "O78": [3.85, 9.47, 3.7], "O80": [0.4, 2.99, 0.57], "O81": [7.54, 2.35, 5.81], "O82": [7.92, 6.37, 12.55], "O83": [2.41, 2.33, 8.18], "O84": [0.9, 8.33, 12.79], "O85": [7.1, 3.47, 8.36], "O86": [9.49, 4.55, 6.0], "O88": [9.93, 9.72, 6.63], "O89": [6.14, 11.27, 2.91], "O92": [11.13, 11.04, 4.41], "O93": [5.72, 3.17, 11.59], "O94": [1.24, 9.0, 2.62], "O95": [4.5, 4.3, 9.4], "O96": [3.22, 9.94, 1.0], "O98": [3.43, 7.92, 12.25], "O100": [0.86, 6.2, 2.38], "O101": [5.82, 0.07, -0.05], "O102": [3.53, 12.19, 8.26], "O103": [5.72, 11.05, 9.84], "O104": [6.91, 4.28, 1.69], "O105": [1.87, 5.5, 12.94], "O107": [6.04, 6.98, 1.06], "Nb108": [1.74, 3.62, 12.41]}}]}